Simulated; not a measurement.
{"series": "Core levels of the products of the adsorption of the disubstituted silanes, SiH2X2, on bare W(110)", "what_changes": "the group X", "about": "These values are gathered from the members' own records, and the series may have further members that aren't given here. A pair of members is compared in the methods that have both. The methods disagree on it if two put it in opposite orders, each by more than any stated margin, and it's otherwise too close to tell if one is within that margin. Signs are counted likewise. A percentage is null where the mean size is within the margin. Agreement between methods doesn't show that they're right.", "quantities": [{"quantity": "Si 2p3/2 binding energy from the Fermi level, in eV", "methods_and_checks": ["Plane-wave PAW DFT in VASP 6.6.1, as the difference of total energies with and without a core hole, corrected on a surface for the hole's periodic images. Each functional takes the same structure, which r²SCAN+rVV10 in our DFT code relaxed, mostly from a learned potential's proposal. Each element's binding energies are tied to one measured line, so the functionals' agreement on their size shows little, and it's their changes between members that test them. The runs have a frozen core, and on our test molecules r²SCAN's 2p shifts of Al, Si, P and S were on average 6 to 7% larger than all-electron PySCF's, by up to 0.6 eV, and some metals' were off by as large a share or more. A small shift whose initial- and final-state parts nearly cancel can be off by a larger one. A member with unlike atoms of an element gives the sort that its note names. Unless the quantity names an element, that atom can be of another element from one member to the next, as the one that binds comes first. Outside metals each face has its own zero, its vacuum level, so a change of binding energy between faces includes that of their potentials, and spectra wouldn't show it as it stands. Members can differ in their site and coverage, and their own records have the known errors."], "members": [{"member": "SiH2Cl2", "note": "2p3/2 of Si in SiH2, bonded to 2 H, and to 4 W of the surface; its sort is unchecked against measurements", "r²SCAN": 99.34, "RPBE": 99.42, "PBEsol": 99.51}, {"member": "SiH2I2", "note": "2p3/2 of Si in SiH2, bonded to 2 H, and to 4 W of the surface; its sort is unchecked against measurements", "r²SCAN": 99.41, "RPBE": 99.48, "PBEsol": 99.57}, {"member": "SiH2(NEt2)2", "note": "2p3/2 of Si in C8H21N2Si, bonded to 2 H and 2 N, and to 2 W of the surface; its sort is unchecked against measurements", "r²SCAN": 100.69, "RPBE": 100.68, "PBEsol": 100.66}], "agreement": {"margin": 0.1, "all methods": {"on_each_member's_sign": {"agree": 3, "disagree": 0}, "on_each_pair's_order": {"agree": 2, "disagree": 0, "too_close_to_tell": 1}}, "RPBE against r²SCAN": {"on_each_member's_sign": {"agree": 3, "disagree": 0}, "on_each_pair's_order": {"agree": 2, "disagree": 0, "too_close_to_tell": 1}, "mean_difference": 0.0467, "mean_absolute_difference_as_percent_of_the_mean_size": 0.1, "mean_absolute_difference_in_changes_between_members_as_percent_of_their_mean_size": 6.7}, "PBEsol against r²SCAN": {"on_each_member's_sign": {"agree": 3, "disagree": 0}, "on_each_pair's_order": {"agree": 2, "disagree": 0, "too_close_to_tell": 1}, "mean_difference": 0.1, "mean_absolute_difference_as_percent_of_the_mean_size": 0.1, "mean_absolute_difference_in_changes_between_members_as_percent_of_their_mean_size": 14.8}}}, {"quantity": "shift of the named atom's line from the free molecule's, in eV", "methods_and_checks": ["Plane-wave PAW DFT in VASP 6.6.1, as the difference of total energies with and without a core hole, corrected on a surface for the hole's periodic images. Each functional takes the same structure, which r²SCAN+rVV10 in our DFT code relaxed, mostly from a learned potential's proposal. Each element's binding energies are tied to one measured line, so the functionals' agreement on their size shows little, and it's their changes between members that test them. The runs have a frozen core, and on our test molecules r²SCAN's 2p shifts of Al, Si, P and S were on average 6 to 7% larger than all-electron PySCF's, by up to 0.6 eV, and some metals' were off by as large a share or more. A small shift whose initial- and final-state parts nearly cancel can be off by a larger one. A member with unlike atoms of an element gives the sort that its note names. Unless the quantity names an element, that atom can be of another element from one member to the next, as the one that binds comes first. Outside metals each face has its own zero, its vacuum level, so a change of binding energy between faces includes that of their potentials, and spectra wouldn't show it as it stands. Members can differ in their site and coverage, and their own records have the known errors."], "members": [{"member": "SiH2Cl2", "note": "2p3/2 of Si in SiH2, bonded to 2 H, and to 4 W of the surface; counted from free SiH2Cl2's Si bonded to 2 H and 2 Cl; its sort is unchecked against measurements", "r²SCAN": -4.59, "RPBE": -4.59, "PBEsol": -4.31}, {"member": "SiH2I2", "note": "2p3/2 of Si in SiH2, bonded to 2 H, and to 4 W of the surface; counted from free SiH2I2's Si bonded to 2 H and 2 I; its sort is unchecked against measurements", "r²SCAN": -3.7, "RPBE": -3.68, "PBEsol": -3.48}, {"member": "SiH2(NEt2)2", "note": "2p3/2 of Si in C8H21N2Si, bonded to 2 H and 2 N, and to 2 W of the surface; counted from free SiH2(NEt2)2's Si bonded to 2 H and 2 N; its sort is unchecked against measurements", "r²SCAN": -0.52, "RPBE": -0.66, "PBEsol": -0.49}], "agreement": {"margin": 0.1, "all methods": {"on_each_member's_sign": {"agree": 3, "disagree": 0}, "on_each_pair's_order": {"agree": 3, "disagree": 0}}, "RPBE against r²SCAN": {"on_each_member's_sign": {"agree": 3, "disagree": 0}, "on_each_pair's_order": {"agree": 3, "disagree": 0}, "mean_difference": -0.04, "mean_absolute_difference_as_percent_of_the_mean_size": 1.8, "mean_absolute_difference_in_changes_between_members_as_percent_of_their_mean_size": 3.9}, "PBEsol against r²SCAN": {"on_each_member's_sign": {"agree": 3, "disagree": 0}, "on_each_pair's_order": {"agree": 3, "disagree": 0}, "mean_difference": 0.177, "mean_absolute_difference_as_percent_of_the_mean_size": 6.0, "mean_absolute_difference_in_changes_between_members_as_percent_of_their_mean_size": 6.1}}}, {"quantity": "shift from the substrate's own line, of a surface atom that the species has changed, in eV", "methods_and_checks": ["Plane-wave PAW DFT in VASP 6.6.1, as the difference of total energies with and without a core hole, corrected on a surface for the hole's periodic images. Each functional takes the same structure, which r²SCAN+rVV10 in our DFT code relaxed, mostly from a learned potential's proposal. Each element's binding energies are tied to one measured line, so the functionals' agreement on their size shows little, and it's their changes between members that test them. The runs have a frozen core, and on our test molecules r²SCAN's 2p shifts of Al, Si, P and S were on average 6 to 7% larger than all-electron PySCF's, by up to 0.6 eV, and some metals' were off by as large a share or more. A small shift whose initial- and final-state parts nearly cancel can be off by a larger one. A member with unlike atoms of an element gives the sort that its note names. Unless the quantity names an element, that atom can be of another element from one member to the next, as the one that binds comes first. Outside metals each face has its own zero, its vacuum level, so a change of binding energy between faces includes that of their potentials, and spectra wouldn't show it as it stands. Members can differ in their site and coverage, and their own records have the known errors."], "members": [{"member": "SiH2Cl2", "note": "4f7/2 of surface W bonded to H and 10 W, and to Si of the species; its sort is unchecked against measurements", "r²SCAN": -0.29, "RPBE": -0.28, "PBEsol": -0.28}, {"member": "SiH2I2", "note": "4f7/2 of surface W bonded to H and 10 W, and to Si of the species; its sort is unchecked against measurements", "r²SCAN": -0.31, "RPBE": -0.29, "PBEsol": -0.3}, {"member": "SiH2(NEt2)2", "note": "4f7/2 of surface W bonded to 10 W, and to N and C of the species; its sort is unchecked against measurements", "r²SCAN": 0.03, "RPBE": 0.03, "PBEsol": 0.02}], "agreement": {"margin": 0.1, "all methods": {"on_each_member's_sign": {"agree": 2, "disagree": 0, "too_close_to_tell": 1}, "on_each_pair's_order": {"agree": 2, "disagree": 0, "too_close_to_tell": 1}}, "RPBE against r²SCAN": {"on_each_member's_sign": {"agree": 2, "disagree": 0, "too_close_to_tell": 1}, "on_each_pair's_order": {"agree": 2, "disagree": 0, "too_close_to_tell": 1}, "mean_difference": 0.01, "mean_absolute_difference_as_percent_of_the_mean_size": 4.8, "mean_absolute_difference_in_changes_between_members_as_percent_of_their_mean_size": 5.9}, "PBEsol against r²SCAN": {"on_each_member's_sign": {"agree": 2, "disagree": 0, "too_close_to_tell": 1}, "on_each_pair's_order": {"agree": 2, "disagree": 0, "too_close_to_tell": 1}, "mean_difference": 0.00333, "mean_absolute_difference_as_percent_of_the_mean_size": 4.8, "mean_absolute_difference_in_changes_between_members_as_percent_of_their_mean_size": 5.9}}}]}